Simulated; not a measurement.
{"formula": "C10H2F4", "space_group": "P2_1/c", "property": "band gap", "method": {"name": "HSE06, without phonons or spin–orbit coupling, but for the values that name the coupling", "program": "dft", "known_error": ""}, "notes": ["HSE06's band edges were sought on its k-mesh, at points where the ground state's bands lie at or near their edges, and where its own levels pointed to a narrower gap. So a place that symmetry doesn't fix is usually taken from those bands, and is only rough.", "Coordinates of k are in the reciprocal axes of the conventional cell."], "structure": {"cell": {"a": 6.003, "b": 11.406, "c": 5.562, "beta": 101.17}, "sites": [["C", "4e", 0.0845, 0.1016, 0.1185], ["C", "4e", 0.1126, 0.5524, 0.3249], ["C", "4e", 0.1937, 0.0505, 0.9486], ["C", "4e", 0.2238, 0.6032, 0.1495], ["C", "4e", 0.3221, 0.6464, 0.0018], ["H", "4e", 0.4084, 0.686, 0.8724], ["F", "4e", 0.17, 0.1989, 0.232], ["F", "4e", 0.3806, 0.1008, 0.9006]], "relaxed_in": "r²SCAN+rVV10", "starting_structure": "a measured one from the Crystallography Open Database"}, "values": {"band_gap_eV": 3.72, "gap_type": "indirect", "valence_top_at": "Γ", "conduction_bottom_at": "zone-boundary point k = (0.5, 0.5, −0.5)", "least_direct_gap_eV": 3.98, "least_direct_gap_at": "near k = (0.04, 0, 0.29)", "band_gap_with_spin_orbit_eV": 3.71}, "ground_state": {"method": "r²SCAN+rVV10", "program": "dft", "energy_above_hull_meV_per_atom": 579, "band_gap_eV": 3.02, "magnetic_order": "none"}, "notes_on_the_results": {"notes": ["The gap with spin–orbit coupling is HSE06's, less the 0.01 eV that the coupling takes from the gap in r²SCAN on this structure.", "The remaining notes are on the crystal's structure and ground state.", "Its volume ends 6% smaller than in the measured structure from which it began. The calculation leaves out thermal and zero-point expansion."]}, "run_times": {"this_property": ["HSE06 single point with band energies (32 atoms, 18 k-points, bands at 7 k-points): 14 s on 16 vCPUs (AMD EPYC).", "r²SCAN single point (32 atoms, 24 k-points): 11 s on 4 vCPUs (AMD EPYC).", "r²SCAN single point (32 atoms, 120 k-points): 6 s on 16 vCPUs (AMD EPYC).", "r²SCAN single point with band energies, 2 runs (32 atoms, 24 k-points): 7 s (bands at 38 k-points) and 10 s (bands at 87 k-points) on 16 vCPUs (AMD EPYC).", "r²SCAN+SOC single point with band energies (32 atoms, 24 k-points, with a search for the band edges over many further k-points): 24 s on 16 vCPUs (AMD EPYC).", "Together these used 17 vCPU-minutes.", "Of these, the runs added for a study of the band edges with spin–orbit coupling (methods run: r²SCAN, r²SCAN+SOC) used 13 vCPU-minutes.", "A calculation may also rest on runs that weren't added for it."]}}